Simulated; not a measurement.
{"formula": "YFeRuGe2", "space_group": "I-4m2", "property": "relaxed structure and formation energy", "method": {"name": "r²SCAN", "program": "dft", "known_error": "On magnetic metals in our tests, it missed measured formation enthalpies by 0.08 eV per atom and volumes by 2% on average. Its competing phases and elements may have used any of our builds. Put on one zero, their energies agreed within 0.13 meV per atom in nine of ten, but about one magnetic run in fifty ended in another state."}, "notes": ["A learned potential took the relaxation's first steps, and DFT finished it. No distortion of lower symmetry was looked for, except any that an order of spins or orbitals brings, so the crystal may be unstable against one.", "The hull is built from a list of measured and predicted phases of these elements, in the same method. Most of those were relaxed by a learned potential and then loosely by DFT, which in a few left the potential's cell as it was.", "In our tests the cohesive energies of 22 transition metals missed by 0.4 eV per atom on average, and a compound carries its elements' errors in proportion.", "The states at the Fermi level are averaged over about 0.1 eV.", "Our list of phases has no other structure of this formula, so none was compared.", "r²SCAN puts the magnetic metals Cr, Fe and Co too low in energy beside many of their compounds, so one that has been made can seem unstable, most of all where that element is among its competing phases. In our tests, the formation energies of CoSb, Co₂P, Zr₂Co, HfCo₂, FeGe, FeSi and Cr₃Si lay about 0.1 to 0.2 eV per atom above measured ones, but those of Pt's alloys with Cr or Fe (CrPt₃, FePt, FePt₃ and Fe₃Pt) lay about as far below.", "r²SCAN can give a metal moments that are too large, or that the real one lacks, and can choose the wrong order."], "values": {"formation_energy_eV_per_atom": -0.565, "energy_above_hull_meV_per_atom": 24, "cohesive_energy_eV_per_atom": 5.13, "band_gap_eV": 0.0, "states_at_fermi_level_per_eV_per_atom": 0.49, "unenhanced_sommerfeld_coefficient_mJ_per_K2_per_mol_of_atoms": 1.15, "density_g_per_cm3": 7.62, "volume_Å3_per_atom": 17.05, "magnetic_order": "antiferromagnetic", "kind_of_order_is_decided_in_this_method": true, "net_moment_μB_per_formula_unit": 0.0, "dimensions_of_bonding": 3, "is_polar": false, "nearest_neighbours_Å": {"Fe–Ge": 2.45, "Ru–Ge": 2.45, "Y–Ge": 3.09}, "neighbours": {"Y": "8 Ge at 3.09 Å, 4 Fe at 3.34 Å and 4 Ru at 3.34 Å", "Fe": "4 Ge at 2.45 Å, 4 Ru at 2.82 Å and 4 Y at 3.34 Å", "Ru": "4 Ge at 2.45 Å, 4 Fe at 2.82 Å and 4 Y at 3.34 Å", "Ge": "2 Fe at 2.45 Å, 2 Ru at 2.45 Å, 1 Ge at 2.53 Å and 4 Y at 3.09 Å"}, "shortest_distances_of_other_pairs_Å": {"Y–Y": 3.99, "Fe–Fe": 3.99, "Ru–Ru": 3.99}, "lowest_mixture_of_other_formulas": [{"formula": "YFe2Ge2", "space_group": "I4/mmm", "share_of_atoms": 0.5, "formation_energy_eV_per_atom": -0.473, "structure_is_from": "the Materials Project"}, {"formula": "YRu2Ge2", "space_group": "I4/mmm", "share_of_atoms": 0.5, "formation_energy_eV_per_atom": -0.705, "structure_is_from": "the Materials Project"}], "energy_above_that_mixture_meV_per_atom": 24}, "structure": {"cell": {"a": 3.985, "c": 10.737}, "sites": [["Y", "2a", 0, 0, 0], ["Fe", "2c", 0, 0.5, 0.25], ["Ru", "2d", 0, 0.5, 0.75], ["Ge", "4e", 0, 0, 0.3823]], "relaxed_in": "r²SCAN", "before_relaxation": {"source": "a calculated one from the Open Quantum Materials Database", "space_group": "I-4m2", "cell": {"a": 4.13, "c": 10.051}, "sites": [["Y", "2a", 0, 0, 0], ["Fe", "2c", 0, 0.5, 0.25], ["Ru", "2d", 0, 0.5, 0.75], ["Ge", "4e", 0, 0, 0.3714]]}}, "notes_on_the_results": {"notes": ["The formation energy is relative to hcp Y (ferromagnetic in r²SCAN, unlike the real metal; the moments lower that metal by about 40 meV per Y atom), ferromagnetic bcc Fe, hcp Ru and diamond Ge."]}, "run_times": {"relaxation_and_ground_state": ["The learned potential PET-OMat, first guess at the structure, which DFT may not use (5 atoms): 18 s on 4 vCPUs (AMD EPYC).", "r²SCAN single point, 7 runs: from 8 s (5 atoms, 512 k-points, light settings) to 30 s (10 atoms, 256 k-points, spin-polarised, light settings) on 4 vCPUs (AMD EPYC), summing to 2.0 min.", "r²SCAN single point, 3 runs (10 atoms, spin-polarised): from 15 s (288 k-points, light settings) to 33 s (540 k-points) on 16 vCPUs (AMD EPYC), summing to 67 s.", "r²SCAN relaxation, 4 runs (5 atoms, 512 k-points): from 12 s (2 steps) to 37 s (spin-polarised, 8 steps) on 4 vCPUs (AMD EPYC), summing to 85 s.", "r²SCAN relaxation (10 atoms, 240 k-points, spin-polarised, 5 steps): 21 s on 16 vCPUs (AMD EPYC).", "r²SCAN single point with band energies (10 atoms, 540 k-points, bands at 314 k-points, spin-polarised): 47 s on 16 vCPUs (AMD EPYC).", "Together these used 51 vCPU-minutes."]}}